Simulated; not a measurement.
{"material": "amorphous Al₅₀Si₅₀ oxide", "family": "silicate glasses and oxynitrides", "design": {"base": "Si", "second": "Al", "second_percent": 50, "third": null, "third_percent": 0, "fourth": null, "fourth_percent": 0, "nitrogen": 0}, "nominal_atomic_percent": {"Al": 18.18, "O": 63.64, "Si": 18.18}, "method": "One cell of this glass, which learned potentials quenched from the melt and DFT then relaxed. One cell's values scatter about the glass's. Springs kept the hot anions from pairing. So fast a quench leaves more disorder than a real glass has, and the composition may really crystallise or unmix. VASP then calculated the cells in r²SCAN+rVV10 at one k-point, without spin. A cell counts as relaxed if no force is over 0.15 eV/Å. A learned potential proposes how the ions follow a strain or a field, and directions in which it slides are pinned. That can leave one cell's modulus a fifth too high. The moduli are Voigt's averages, an upper bound. Neighbours are counted within 1.32 times the cation's usual distance to its three nearest anions, and their means are over the cations. The mean bond length averages each kind of bond's median. The formation energy is from the elements' crystals and molecules, whose runs had their own cutoff and k-meshes, with no correction. The electrons' responses are plain r²SCAN's. The spectrum is of independent electrons on a finer mesh, with the empty bands raised by HSE06's shift. Tauc's line is fitted where α is 30,000 to 200,000 per cm, and no gap is given where it ends well below the cells' lowest transitions. The index is at 633 nm, from ε∞ in a finite field, with that spectrum's dispersion.", "check_against_measurements": {"summary": "Against measurements on dense films and bulk glasses of oxides and oxynitrides, this method's mean error, and its root-mean-square error in a change, were: density 1% low and 5% (45 cases); Young's modulus 18% low and 21% (29 cases); index 1% high and 3% (34 cases); dielectric constant κ 3% low and 37% (76 cases); Tauc gap 13% low and 23% (31 cases, and 1 with no value). Over amorphous materials of all sorts, they were 1% high and 2% for 50 bond lengths, and 1% high and 13% for 53 coordination numbers. No formation energy or thermal conductivity was compared.", "properties": {"density": {"bar": "met", "least_change_taken_as_resolved": "12%"}, "Young's modulus": {"bar": "missed, with an error in a change of 21% (23% among films), against a bar of 11% and 64% for predicting no change", "least_change_taken_as_resolved": "26%"}, "refractive index": {"bar": "missed, with an error in a change of 4.1% among films, against a bar of 3.5% and 19% for predicting no change", "least_change_taken_as_resolved": "7%"}, "dielectric constant κ": {"bar": "missed, with an error in a change of 37% (45% among films), against a bar of 15% and 90% for predicting no change", "least_change_taken_as_resolved": "45%"}, "Tauc gap": {"bar": "missed, with an error in a change of 23%, against a bar of 9% and 39% for predicting no change", "least_change_taken_as_resolved": "26%"}, "mean bond length": {"bar": "missed, with an error in a change of 2.7% among films, against a bar of 2% and 22% for predicting no change", "least_change_taken_as_resolved": "4%"}, "mean coordination number": {"bar": "missed, with an error in a change of 13% (15% among films), against a bar of 10% and 69% for predicting no change", "least_change_taken_as_resolved": "17%"}}}, "atoms_in_the_cell": {"Al": 18, "O": 63, "Si": 18}, "density_g_per_cm3": 2.639, "youngs_modulus_gpa": 80.181, "mean_coordination": 4.222, "mean_bond_length_angstrom": 1.716, "formation_energy_ev_per_atom": -3.047, "static_dielectric_constant": 6.258, "refractive_index": 1.563, "tauc_gap_ev": 6.249, "bulk_modulus_gpa": 58.824, "shear_modulus_gpa": 31.498, "electronic_dielectric_constant": 2.414, "hse06_gap_between_levels_at_gamma_ev": 5.564, "failures": [], "structure_from_the_learned_potential": {"cubic_cell_side_angstrom": 10.941, "positions_angstrom": {"Al": [[3.61, 10.602, 9.748], [4.493, 10.923, 6.508], [5.791, 1.707, 9.252], [7.188, 7.29, 7.914], [7.0, 2.323, 1.797], [8.214, 10.8, 3.341], [2.406, 3.673, 6.576], [9.405, 3.95, 2.636], [6.389, 10.645, 0.197], [9.692, 10.934, 0.376], [5.145, 5.908, 10.481], [4.103, 4.114, 2.337], [5.157, 1.281, 3.354], [2.657, 8.64, 7.952], [8.851, 6.059, 6.283], [7.399, 9.108, 5.414], [2.479, 1.986, 9.273], [1.396, 1.228, 6.159]], "O": [[9.321, 0.038, 2.085], [8.437, 10.648, 5.242], [8.162, 10.489, 10.547], [6.802, 0.813, 2.866], [8.883, 2.15, 5.975], [3.854, 5.602, 9.339], [6.6, 3.324, 5.758], [3.686, 10.197, 7.973], [10.818, 0.451, 6.384], [4.086, 3.541, 6.271], [4.535, 10.031, 0.269], [10.647, 4.122, 0.222], [1.919, 9.432, 3.534], [9.962, 1.613, 10.699], [4.688, 8.331, 2.745], [7.553, 9.124, 3.659], [4.158, 4.648, 0.62], [3.367, 8.245, 6.374], [8.878, 8.076, 1.705], [6.768, 5.582, 10.016], [2.359, 9.148, 9.724], [1.895, 0.509, 10.013], [5.45, 7.198, 4.961], [5.062, 1.296, 5.099], [5.331, 1.391, 7.391], [10.884, 3.203, 3.094], [2.77, 8.222, 1.263], [10.3, 6.71, 0.162], [8.738, 4.731, 5.235], [7.843, 5.595, 7.785], [1.746, 5.745, 0.073], [2.239, 3.489, 9.961], [2.652, 3.336, 2.892], [1.487, 2.817, 5.259], [10.453, 6.456, 6.534], [1.797, 5.18, 6.958], [4.45, 5.58, 3.167], [6.276, 10.832, 9.219], [0.092, 5.482, 8.897], [8.536, 0.144, 7.796], [2.05, 2.126, 7.561], [4.108, 1.405, 9.662], [10.555, 9.988, 10.032], [7.917, 7.632, 6.221], [6.412, 1.517, 0.254], [9.574, 5.654, 2.524], [8.443, 3.262, 1.171], [6.73, 6.855, 2.663], [8.733, 3.723, 9.48], [1.308, 7.625, 7.964], [5.05, 7.442, 0.243], [5.502, 7.384, 7.625], [3.847, 0.231, 3.018], [5.376, 2.852, 2.508], [1.372, 1.05, 3.554], [6.339, 3.305, 8.74], [1.039, 9.991, 1.1], [8.092, 3.031, 3.521], [0.407, 7.666, 2.388], [7.807, 8.664, 8.704], [5.705, 9.534, 6.027], [6.62, 9.303, 1.31], [2.753, 0.143, 5.538]], "Si": [[5.292, 2.529, 6.2], [9.457, 3.098, 10.784], [4.358, 8.558, 1.133], [7.394, 4.491, 9.006], [0.23, 5.511, 10.488], [5.242, 6.927, 3.369], [4.914, 7.982, 6.263], [2.934, 4.835, 10.407], [8.081, 3.295, 5.132], [9.23, 0.636, 6.407], [1.356, 2.702, 3.579], [0.713, 6.206, 7.552], [1.52, 8.781, 2.098], [7.395, 8.267, 2.234], [10.036, 6.955, 1.738], [7.818, 10.221, 8.978], [1.14, 10.037, 10.398], [2.521, 10.885, 3.857]]}}, "structure_relaxed_by_dft": {"cubic_cell_side_angstrom": 10.794, "positions_angstrom": {"Al": [[3.557, 10.434, 9.611], [4.418, 10.658, 6.424], [5.729, 1.616, 9.003], [7.225, 7.001, 7.932], [6.79, 2.357, 1.488], [8.104, 0.256, 3.424], [2.413, 3.69, 6.478], [9.247, 4.111, 2.921], [6.274, 10.613, 0.39], [9.533, 0.004, 0.543], [5.071, 5.967, 10.035], [4.006, 4.104, 2.154], [5.066, 1.264, 3.106], [2.444, 8.511, 7.827], [8.657, 5.848, 5.851], [7.354, 9.038, 5.443], [2.433, 1.975, 9.149], [1.438, 1.242, 6.055]], "O": [[9.284, 0.045, 2.237], [8.335, 10.571, 5.447], [7.982, 10.294, 10.618], [6.576, 0.696, 2.284], [8.928, 2.203, 6.355], [3.737, 5.564, 9.001], [6.603, 3.261, 5.764], [3.531, 10.028, 7.85], [0.0, 0.382, 6.418], [4.056, 3.477, 6.031], [4.483, 9.983, 0.293], [10.486, 4.206, 0.238], [1.915, 9.26, 3.579], [9.74, 1.657, 10.781], [4.66, 8.187, 2.876], [7.391, 9.287, 3.69], [4.095, 4.667, 0.453], [3.314, 7.962, 6.413], [8.76, 8.156, 1.766], [6.72, 5.702, 9.466], [2.246, 8.951, 9.602], [1.84, 0.5, 9.869], [5.326, 6.856, 5.065], [5.174, 1.271, 4.832], [5.247, 1.292, 7.178], [10.689, 3.22, 3.069], [2.898, 8.138, 1.297], [10.031, 6.747, 0.097], [8.579, 4.403, 4.678], [7.859, 5.291, 7.403], [1.67, 5.843, 10.658], [2.132, 3.478, 9.828], [2.585, 3.281, 2.734], [1.471, 2.856, 5.177], [10.304, 6.064, 6.094], [1.816, 5.185, 6.932], [4.445, 5.464, 3.07], [6.202, 10.592, 9.071], [10.673, 5.504, 8.658], [8.596, 0.149, 8.011], [2.073, 2.153, 7.44], [4.051, 1.381, 9.469], [10.349, 9.856, 10.034], [7.837, 7.453, 6.071], [6.36, 1.645, 10.757], [9.419, 5.748, 2.533], [8.278, 3.364, 1.45], [6.771, 6.825, 2.888], [8.482, 3.676, 9.548], [0.973, 7.664, 7.629], [5.015, 7.331, 0.196], [5.532, 7.229, 7.677], [3.719, 0.26, 2.837], [5.307, 2.872, 2.337], [1.298, 1.042, 3.584], [6.2, 3.249, 8.477], [1.127, 9.9, 1.158], [8.066, 2.032, 3.854], [0.487, 7.543, 2.289], [7.856, 8.448, 8.627], [5.607, 9.304, 5.997], [6.322, 9.041, 1.337], [2.819, 0.176, 5.439]], "Si": [[5.246, 2.445, 5.997], [9.292, 3.157, 0.053], [4.522, 8.482, 1.2], [7.313, 4.364, 8.697], [0.125, 5.57, 10.243], [5.212, 6.78, 3.456], [4.869, 7.739, 6.323], [2.843, 4.855, 10.139], [8.054, 2.914, 5.194], [9.22, 0.6, 6.597], [1.315, 2.699, 3.514], [0.576, 6.144, 7.29], [1.624, 8.651, 2.095], [7.299, 8.279, 2.38], [9.885, 7.004, 1.69], [7.748, 9.983, 9.019], [1.1, 9.899, 10.315], [2.481, 10.74, 3.788]]}}, "run_times": ["melt and quench on the learned potential PET-MAD-S 1.6, 6 runs (99 atoms): 3,460 to 7,322 s each on 4 vCPUs (AMD EPYC, Intel Xeon).", "r²SCAN+rVV10 relaxation in VASP, 6 runs (99 atoms): 212 to 810 s each on 16 vCPUs (AMD EPYC, Intel Xeon).", "r²SCAN response to a field in VASP, 4 runs (99 atoms): 563 to 975 s each on 16 vCPUs (AMD EPYC, Intel Xeon).", "r²SCAN+rVV10 force constants in VASP, 4 runs (99 atoms): 363 to 552 s each on 16 vCPUs (AMD EPYC, Intel Xeon).", "r²SCAN+rVV10 elastic constants in VASP, 6 runs (99 atoms): 612 to 950 s each on 16 vCPUs (AMD EPYC, Intel Xeon).", "HSE06 levels in VASP, 4 runs (99 atoms): 80 to 132 s each on 16 vCPUs (AMD EPYC, Intel Xeon).", "r²SCAN optical spectrum in VASP, 4 runs (99 atoms): 340 to 632 s each on 16 vCPUs (AMD EPYC, Intel Xeon)."]}